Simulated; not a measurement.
{"formula": "Ca2CuAu4Si3", "space_group": "P-4m2", "property": "plasma frequency and Fermi velocity", "method": {"name": "r²SCAN", "program": "The DFT code and BoltzTraP2 26.3.1", "known_error": "In our tests on 28 metals, its plasma frequencies missed the measured ones by 13% in the median and were mostly too high, most of all in the magnets Fe and FeSn, at 1.7 and 2.6 times the measured."}, "notes": ["BoltzTraP2 interpolated the bands from 660 irreducible k-points. The sums over the Fermi surface are at 300 K, without spin–orbit coupling. The plasma frequency is Drude's, unscreened. All electrons are taken to have one mean free path λ, which isn't calculated. Correlations that make electrons heavier are left out."], "structure": {"cell": {"a": 4.318, "c": 10.121}, "sites": [["Ca", "2g", 0, 0.5, 0.2472], ["Cu", "1a", 0, 0, 0], ["Au", "1c", 0.5, 0.5, 0.5], ["Au", "1d", 0, 0, 0.5], ["Au", "2g", 0, 0.5, 0.8713], ["Si", "1b", 0.5, 0.5, 0], ["Si", "2g", 0, 0.5, 0.6344]], "relaxed_in": "r²SCAN", "starting_structure": "a calculated one from the Alexandria database"}, "values": {"plasma_frequency_eV": 4.91, "rms_fermi_velocity_1e5_m_per_s": 7.5, "resistivity_times_mean_free_path_1e-16_ohm_m2": 15.8, "lowest_plasma_frequency_eV": 3.87, "highest_plasma_frequency_eV": 5.36, "resistivity_times_mean_free_path_along_best_axis_1e-16_ohm_m2": 13.3, "resistivity_times_mean_free_path_along_worst_axis_1e-16_ohm_m2": 25.5}, "ground_state": {"method": "r²SCAN", "program": "dft", "energy_above_hull_meV_per_atom": 41, "magnetic_order": "none"}, "notes_on_the_results": {"notes": ["The plasma frequency is 5.36 eV in the ab plane and 3.87 along c, with a root mean square of 4.91. On their own k-mesh, these sums have 0.31 states per eV and atom at the Fermi level.", "The resistivity times λ is 13.3 × 10⁻¹⁶ Ω m² in the ab plane and 25.5 along c, with a harmonic mean of 15.8."]}, "run_times": {"this_property": ["r²SCAN single point with band energies (10 atoms, 256 k-points, bands at 50 k-points): 30 s on 4 vCPUs (AMD EPYC).", "r²SCAN single point with band energies, 6 runs (10 atoms, 256 k-points): from 16 s (bands at 276 k-points) to 28 s (bands at 320 k-points) on 16 vCPUs (AMD EPYC), summing to 2.4 min.", "BoltzTraP2, band interpolation and Boltzmann transport, 4 runs (10 atoms, 7 bands): from 8 s (50 irreducible k-points) to 13 s (660 irreducible k-points) on 4 vCPUs (AMD EPYC), summing to 40 s.", "Together these used 43 vCPU-minutes."]}}